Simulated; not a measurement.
{"formula": "Zn2Te3O8", "space_group": "C2/c", "property": "point defect", "of": {"defect": "interstitial O"}, "method": {"name": "HSE06 supercell at one k-point, with the atoms held where r²SCAN left them after a search in PBEsol, and corrected for its size", "program": "VASP 6.6.1, with our DFT code for the band gap and the permittivities, and pydefect 0.10.1 for the correction", "known_error": "This sort of defect wasn't checked systematically, but donors' levels deeper than 0.1 eV were 0.3 eV from measured ones on average, and anion vacancies' 0.5 eV."}, "notes": ["Charges from 0 to −2 were calculated, in a supercell of 78 atoms whose images lie 10.0 Å apart. There, at one mean-value k-point, away from Γ, VASP relaxed nine defect structures with PBEsol, and then, with r²SCAN, the best at each charge that the defect held. A relaxation stops, often at its first step in the second functional, once it is predicted to gain under 4 meV more in the first or 8 meV in the second, and that gain is counted. One that runs out of steps may have up to 50 meV left. The size correction (after Kumagai and Oba) uses a static permittivity of 10 to 29 by axis.", "Only its likeliest places were calculated, so a lower one may have been missed. Only the nearest neighbours are listed, so longer bonds may be left out.", "The remaining notes are on the crystal's structure and ground state.", "The gap in r²SCAN is typically 20 to 30% too narrow, by our tests."], "caution": "Some of these results are doubtful; see the notes after them.", "values": {"host_band_gap_eV": 4.75, "stable_charges": [0, -2], "further_charges_may_be_stable": true, "transition_levels": [{"charges": "0/-2", "above_valence_band_eV": 2.71, "below_conduction_band_eV": 2.04}]}, "structure": {"cell": {"a": 12.696, "b": 5.192, "c": 11.833, "beta": 99.71}, "sites": [["Zn", "8f", 0.2275, 0.2197, 0.3427], ["Te", "4e", 0, 0.8664, 0.25], ["Te", "8f", 0.1368, 0.2035, 0.0534], ["O", "8f", 0.0815, 0.0908, 0.3545], ["O", "8f", 0.1133, 0.1037, 0.6411], ["O", "8f", 0.1971, 0.388, 0.1863], ["O", "8f", 0.2355, 0.5179, 0.4624]], "relaxed_in": "r²SCAN", "starting_structure": "a measured one from the Crystallography Open Database"}, "ground_state": {"method": "r²SCAN", "program": "our DFT code", "energy_above_hull_meV_per_atom": 0, "magnetic_order": "none"}, "notes_on_the_results": {"notes": ["VASP then ran HSE06 on four of the defect's structures and on the perfect cell, with the atoms held. Those are the states that were stable in r²SCAN or might become so, and the hybrid hasn't tested any other charge. The valence-band top is the perfect cell's highest level, moved by r²SCAN's step from its k-point to the true top, and the gap of 4.8 eV is HSE06's by our DFT code. These values leave out spin–orbit coupling, which narrows the ground state's gap by 0.03 eV.", "As the Fermi level rises through the gap, the defect's charge goes from 0 to −2. (0/−2) lies 2.71 eV above the valence-band top and 2.04 eV below the conduction-band bottom. It takes more than one electron at once (negative U), and there the charge −1 lies 0.49 eV higher. No positive state was found to be stable in the gap.", "Counting from the valence-band top, the study from r²SCAN's energies, in the same gap, has (0/−2) at 2.61 eV.", "At a charge of −2, it has 1 Te at 1.84 Å. At a charge of 0, it has 1 Te at 1.80 Å.", "No run was made at a positive charge, since the search stops where PBEsol shows no level of the defect's own for more holes, so such a state isn't ruled out.", "HSE06 often makes so wide a gap too narrow, by a few tenths of an eV or, in the widest, by over 2 eV, so levels may lie further from one edge or both than is given, and one just inside the true gap may be missed."]}, "run_times": {"this_property": ["Our DFT code, r²SCAN single point (26 atoms, 24 k-points): 10 s on 4 vCPUs (AMD EPYC 9R45).", "Our DFT code, HSE06 single point with band energies (26 atoms, 16 k-points, bands at 4 k-points): 2.2 min on 16 vCPUs (AMD EPYC).", "Our DFT code, r²SCAN single point with band energies (26 atoms, 60 k-points, bands at 4 k-points): 21 s on 4 vCPUs (Intel Xeon 6975P-C).", "Our DFT code, r²SCAN DFPT Γ-point phonons, permittivity and Born charges with their ground state (26 atoms, 24 k-points, further k-points of its own for the field's response): 78 s on 16 vCPUs (Intel Xeon).", "pydefect, finite-size charge corrections, 14 runs: 2 to 9 s each on 4 vCPUs (AMD EPYC), summing to 57 s.", "Its runs, timed or not, include those on the perfect crystal, and the semilocal search for the defect's structures."]}}